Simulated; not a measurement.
{"formula": "Li4CuWO6", "space_group": "C2", "property": "relaxed structure and formation energy", "method": {"name": "r²SCAN+U (U = 3 eV on Cu and 3 eV on W)", "program": "dft", "known_error": "On oxides, oxysalts and halides of mono- and divalent Cu in our tests, each left out of the fit of its elements' energies, it missed measured formation enthalpies by 0.02 eV per atom on average. Its competing phases and elements may have used any of our builds. Put on one zero, their energies agreed within 0.13 meV per atom in nine of ten, but about one magnetic run in fifty ended in another state."}, "notes": ["A learned potential took the relaxation's first steps, and DFT finished it. No distortion of lower symmetry was looked for, except any that an order of spins or orbitals brings, so the crystal may be unstable against one.", "The values with spin–orbit coupling rest on a further run, with no atom moved and the spins started along c. All the others leave it out.", "The hull is built from a list of measured and predicted phases of these elements, in the same method. Most of those were relaxed by a learned potential and then loosely by DFT, which in a few left the potential's cell as it was.", "The energies of the metals with a U, and of O₂, F₂ and Cl₂, each have a shift that is fitted to measured formation enthalpies.", "A label such as Li1 counts that element's sites, in the structure's order.", "The formation energy is relative to bcc Li, Cu's fitted energy, W's fitted energy and O₂'s fitted energy.", "Our list of phases has no other structure of this formula, so none was compared.", "The formation energy isn't corrected for spin–orbit coupling.", "In our tests on ten oxides and oxychlorides of divalent Cu, the gap in r²SCAN with a U missed measured ones by 0.4 eV on average, and was from 1.0 too narrow to 0.4 too wide.", "r²SCAN+U can choose the wrong magnetic order, or give one to a crystal that really has none."], "caution": "Some of these results are doubtful; see the notes after them.", "values": {"formation_energy_eV_per_atom": -2.056, "energy_above_hull_meV_per_atom": 57, "band_gap_eV": 1.8, "gap_is_direct": false, "least_direct_gap_eV": 1.95, "density_g_per_cm3": 5.68, "volume_Å3_per_atom": 9.04, "magnetic_order": "ferromagnetic", "kind_of_order_is_decided_in_this_method": false, "net_moment_μB_per_formula_unit": 1.0, "band_gap_with_spin_orbit_eV": 1.79, "dimensions_of_bonding": 3, "is_polar": true, "nearest_neighbours_Å": {"W–O": 1.9, "Cu–O": 1.96, "Li–O": 2.03}, "neighbours": {"Li1, Li3 and Li4": "6 O at 2.03 to 2.24 Å [LiO₆ octahedron, uneven bonds, angles 81 to 99°]", "Li2": "6 O (2 at 2.13, 2 at 2.15 and 2 at 2.20 Å) [LiO₆ octahedron, angles 80 to 96°]", "Cu": "6 O (2 at 1.96, 2 at 2.11 and 2 at 2.19 Å) [CuO₆ octahedron, uneven bonds, angles 79 to 95°]", "W": "6 O (4 at 1.90 and 2 at 2.00 Å) [WO₆ octahedron, angles 87 to 95°]", "O1, O2 and O3": "1 W at 1.90 to 2.00 Å, 1 Cu at 1.96 to 2.19 Å and 4 Li at 2.03 to 2.24 Å"}, "shortest_distances_of_other_pairs_Å": {"Li–Li": 2.85, "Li–Cu": 2.9, "Li–W": 2.92, "Cu–W": 2.95}, "lowest_mixture_of_other_formulas": [{"formula": "Li4WO5", "space_group": "P-1", "share_of_atoms": 0.833, "formation_energy_eV_per_atom": -2.373, "structure_is_by_analogy": true}, {"formula": "CuO", "space_group": "C2/c", "share_of_atoms": 0.167, "formation_energy_eV_per_atom": -0.813, "structure_is_from": "the Materials Project"}], "energy_above_that_mixture_meV_per_atom": 57}, "structure": {"cell": {"a": 5.038, "b": 8.996, "c": 5.029, "beta": 107.73}, "sites": [["Li", "2a", 0, 0, 0], ["Li", "2a", 0, 0.324, 0], ["Li", "2a", 0, 0.6735, 0], ["Li", "2b", 0, 0.1742, 0.5], ["Cu", "2b", 0, 0.839, 0.5], ["W", "2b", 0, 0.5087, 0.5], ["O", "4c", 0.2258, 0.5004, 0.2593], ["O", "4c", 0.2347, 0.6518, 0.737], ["O", "4c", 0.2411, 0.348, 0.7214]], "relaxed_in": "r²SCAN+U (U = 3 eV on Cu and 3 eV on W)", "before_relaxation": {"source": "a calculated one from the Open Quantum Materials Database", "space_group": "C2", "cell": {"a": 5.029, "b": 8.856, "c": 5.039, "beta": 108.48}, "sites": [["Li", "2a", 0, 0, 0], ["Li", "2a", 0, 0.3217, 0], ["Li", "2a", 0, 0.6771, 0], ["Li", "2b", 0, 0.1709, 0.5], ["Cu", "2b", 0, 0.8377, 0.5], ["W", "2b", 0, 0.5079, 0.5], ["O", "4c", 0.227, 0.5009, 0.2578], ["O", "4c", 0.2408, 0.6544, 0.7415], ["O", "4c", 0.2447, 0.3448, 0.7256]]}}, "notes_on_the_results": {"notes": ["Another state ties with parallel spins, which are shown by convention.", "The lowest orders that were compared lie within 1 meV per magnetic atom of each other, so in this method the crystal would order only below about 10 K, if at all, unless other pairs of spins couple more strongly.", "Through their 6 O, Li1 to Li3 each share edges with 8 Li, 2 Cu and 2 W, and corners with 2 Li (Li–O–Li 168 to 172°), 2 Cu and 2 W. Through its 6 O, Li4 shares edges with 6 Li, 3 Cu and 3 W, and corners with 6 Li (Li–O–Li 168 to 172°). Through its 6 O, Cu shares edges with 9 Li and 3 W, and corners with 6 Li. Through its 6 O, W shares edges with 9 Li and 3 Cu, and corners with 6 Li.", "The magnetic order is undecided, since the lowest states are too close to rank with confidence.", "The gap depends on the order: in r²SCAN+U and on the same k-points, another state, with opposed spins and no net moment, has a gap that is 0.16 eV wider.", "Occupations of the d shells' natural orbitals, out of 1 for each spin, with U = 3 eV on Cu and 3 eV on W: Cu, majority 1.00 × 3, 0.99 × 2 and minority 1.00 × 3, 0.99, 0.33; W, 0.41, 0.40, 0.35 × 2, 0.33 in both spins.", "The electrons with a U may settle in several states, and this is the lowest that a search found in this cell.", "The band gap is indirect, from the zone-boundary point k = (0, 1, 0) to a point near k = (0.34, 0.01, −0.26). Both edges of the gap belong to the minority spin. The least direct gap within one spin lies at a point near k = (0.31, 0, −0.33). Here k is in the reciprocal axes of the conventional cell."]}, "run_times": {"relaxation_and_ground_state": ["The learned potential PET-MAD, first guess at the structure, which DFT may not use (12 atoms): 12 s on 4 vCPUs (AMD EPYC).", "r²SCAN+U single point, 10 runs: from 9 s (12 atoms, 60 k-points, light settings) to 28 s (24 atoms, 32 k-points, spin-polarised, light settings) on 4 vCPUs (Intel Xeon), summing to 3.3 min.", "r²SCAN+U single point, 5 runs (spin-polarised): from 13 s (24 atoms, 32 k-points, light settings) to 66 s (12 atoms, 360 k-points) on 16 vCPUs (Intel Xeon), summing to 2.6 min.", "r²SCAN+U search for the lowest filling of the orbitals, 2 runs (12 atoms, 3×3×3 k-mesh, spin-polarised, light settings): 13 to 16 s each on 4 vCPUs (Intel Xeon).", "r²SCAN+U relaxation (12 atoms, 100 k-points, spin-polarised, 8 steps): 21 s on 16 vCPUs (Intel Xeon).", "r²SCAN+U single point with band energies, 3 runs (12 atoms, 450 k-points, spin-polarised): from 24 s (bands at 32 k-points) to 41 s (bands at 152 k-points) on 16 vCPUs (Intel Xeon), summing to 89 s.", "r²SCAN+U single point with band energies (12 atoms, 60 k-points, bands at 15 k-points, spin-polarised): 21 s on 4 vCPUs (Intel Xeon).", "r²SCAN+U+SOC single point with band energies (12 atoms, 60 k-points, bands at 15 k-points): 16 s on 16 vCPUs (Intel Xeon).", "Together these used 92 vCPU-minutes."]}}